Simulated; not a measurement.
{"formula": "CuRh2Se4", "space_group": "Fd-3m", "property": "electric field gradients and quadrupole couplings", "method": {"name": "r²SCAN", "program": "dft", "known_error": "In our tests on 74 crystals, 83 quadrupole couplings of various elements lay typically 10% from the measured ones, and within 25% four times in five, though small ones can be far off."}, "notes": ["The gradients are for atoms at rest. Vzz is the tensor's principal value of largest size."], "caution": "Some of these results are doubtful; see the notes after them.", "structure": {"origin_choice": 2, "cell": {"a": 10.303}, "sites": [["Cu", "8a", 0.125, 0.125, 0.125], ["Rh", "16d", 0.5, 0.5, 0.5], ["Se", "32e", 0.259, 0.259, 0.259]], "relaxed_in": "r²SCAN", "starting_structure": "a calculated one from the Materials Project"}, "values": {"sites": {"Cu": {"Vzz_1e21_V_per_m2": 0.0}, "Rh": {"Vzz_1e21_V_per_m2": -4.07, "asymmetry": 0.0, "Vzz_axis": "along ⟨111⟩"}, "Se": {"Vzz_1e21_V_per_m2": -0.3, "asymmetry": 0.0}}}, "ground_state": {"method": "r²SCAN", "program": "dft", "energy_above_hull_meV_per_atom": 0, "magnetic_order": "none"}, "notes_on_the_results": {"notes": ["Among the atoms of Rh, Vzz lies along 4 different directions.", "By Löwdin's projections, Rh's d orbitals hold 8.14 electrons, and dxy + dx²−y² − (dxz + dyz)/2 − dz² is −0.09, with z along the axis of Vzz. These counts move charge from anions to cations, so they compare only between sites with like neighbours, and to about 0.03 electron. A positive imbalance makes Vzz more positive, but uneven p orbitals, which aren't counted, often outweigh it.", "At Se, a coarser mesh of k-points may change the gradient by up to a quarter, or by 0.04 × 10²¹ V/m² where it is small."]}, "run_times": {"this_property": ["r²SCAN single point with electric field gradients, 2 runs (14 atoms): 15 s (7×7×7 k-mesh) and 24 s (9×9×9 k-mesh) on 4 vCPUs (AMD EPYC).", "r²SCAN single point (14 atoms, 7×7×7 k-mesh): 23 s on 4 vCPUs (AMD EPYC).", "Together these used 4.1 vCPU-minutes."]}}